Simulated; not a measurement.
{"formula": "CaY2ScBi4", "space_group": "P2/m", "property": "electric field gradients and quadrupole couplings", "method": {"name": "r²SCAN+rVV10", "program": "dft", "known_error": "In our tests on 74 crystals, 83 quadrupole couplings of various elements lay typically 10% from the measured ones, and within 25% four times in five, though small ones can be far off."}, "notes": ["The gradients are for atoms at rest. Vzz is the tensor's principal value of largest size. A coupling is the size of eQVzz/h, for the isotope's tabulated quadrupole moment Q (Stone, IAEA, INDC(NDS)-0833, 2021, and for Bi arXiv:2503.19488). A site's number counts its element's sites in the structure's order. The gradients are calculated with harder PAW data than usual, which can change the gradients at elements other than Bi by about a tenth.", "Spin–orbit coupling is left out, which can move the gradients at and beside Bi. In our tests it moved some heavy elements' by next to nothing, and Bi's in Bi₂Se₃ by over half."], "caution": "Some of these results are doubtful; see the notes after them.", "structure": {"cell": {"a": 7.621, "b": 4.402, "c": 7.705, "beta": 109.23}, "sites": [["Ca", "1a", 0, 0, 0], ["Y", "1e", 0.5, 0.5, 0], ["Y", "1g", 0.5, 0, 0.5], ["Sc", "1f", 0, 0.5, 0.5], ["Bi", "2m", 0.2412, 0, 0.7383], ["Bi", "2n", 0.2485, 0.5, 0.2594]], "relaxed_in": "r²SCAN+rVV10", "starting_structure": "a calculated one from the Alexandria database"}, "values": {"sites": {"Ca": {"Vzz_1e21_V_per_m2": 0.07, "asymmetry": 0.11, "isotope": "43Ca", "quadrupole_coupling_size_MHz": 0.074, "highest_NQR_line_MHz": 0.016}, "Y1": {"Vzz_1e21_V_per_m2": -0.38, "asymmetry": 0.2}, "Y2": {"Vzz_1e21_V_per_m2": -0.45, "asymmetry": 0.98}, "Sc": {"Vzz_1e21_V_per_m2": -0.33, "asymmetry": 0.03, "isotope": "45Sc", "quadrupole_coupling_size_MHz": 1.75, "highest_NQR_line_MHz": 0.374}, "Bi1": {"Vzz_1e21_V_per_m2": -9.39, "asymmetry": 0.07, "Vzz_axis": "along its bonds to Ca and Y", "isotope": "209Bi", "quadrupole_coupling_size_MHz": 95.8, "highest_NQR_line_MHz": 16.0}, "Bi2": {"Vzz_1e21_V_per_m2": 7.85, "asymmetry": 0.6, "Vzz_axis": "along its bonds to Sc and Y", "isotope": "209Bi", "quadrupole_coupling_size_MHz": 80.1, "highest_NQR_line_MHz": 13.0}}}, "ground_state": {"method": "r²SCAN+rVV10", "program": "dft", "energy_above_hull_meV_per_atom": 50, "magnetic_order": "none"}, "notes_on_the_results": {"notes": ["By Löwdin's projections, Bi1's p orbital along the axis of Vzz holds 1.34 electrons, and the two across it 1.32 each on average; Bi2's p orbital along the axis of Vzz holds 1.32 electrons, and the two across it 1.33 each on average. These counts move charge from anions to cations, so they compare only between sites with like neighbours, and to about 0.03 electron. In our tests an imbalance of under 0.2 electron followed the gradient poorly.", "At Ca, Y1, Y2 and Sc, a coarser mesh of k-points may change the gradient by up to a quarter, or by 0.04 × 10²¹ V/m² where it is small.", "Where the asymmetry is near 1, Vzz's sign and axis say little."]}, "run_times": {"this_property": ["r²SCAN+rVV10 single point with electric field gradients, 2 runs (8 atoms, 800 eV cutoff): 73 s (784 k-points) and 2.2 min (1,760 k-points) on 16 vCPUs (AMD EPYC).", "r²SCAN+rVV10 single point (8 atoms, 384 k-points): 13 s on 16 vCPUs (AMD EPYC).", "Together these used 58 vCPU-minutes."]}}